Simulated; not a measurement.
{"formula": "C16H14MnN3O4", "space_group": "P-1", "property": "refractive index and optical absorption", "method": {"name": "r²SCAN+rVV10 by independent particles, moved to HSE06's gap, without excitons, local fields, phonons or spin–orbit coupling", "program": "dft", "known_error": "In our tests on three crystals of molecules or rare-gas atoms the refractive index was 6 to 9% too high, partly because their relaxed cells are denser than the measured ones."}, "notes": ["The onsets rest on HSE06's gap, which is too narrow in such crystals, and leave out excitons, which lower a real edge and so take back much of that error, or reverse it. In our two tests, that gap lay 0.3 and 0.4 eV above the measured edge of absorption.", "Coordinates of k are in the reciprocal axes of the conventional cell.", "The remaining notes are on the crystal's structure and ground state.", "In a crystal of molecules, the gap in r²SCAN+rVV10 was typically 35 to 45% narrower than by G₀W₀ in our tests."], "values": {"refractive_index_at_long_wavelengths": 1.85, "electronic_permittivity": 3.41, "refractive_index_at_589_nm": 1.91, "refractive_index_at_589_nm_by_polarisation": {"at 30° from a": 1.74, "at 16° from c": 1.93, "at 36° from b": 2.06}, "birefringence_at_long_wavelengths": 0.271, "birefringence_at_589_nm": 0.327, "abbe_number": 16, "onset_of_direct_absorption_at_1_per_μm_eV": 3.41, "onset_above_band_gap_eV": 0.02, "onset_of_direct_absorption_at_10_per_μm_eV": 3.57, "direct_absorption_at_589_nm_per_μm": 0, "efficiency_of_an_ideal_solar_cell_0.5_μm_thick_by_direct_absorption_percent": 1.4}, "structure": {"cell": {"a": 7.115, "b": 8.969, "c": 12.779, "alpha": 107.67, "beta": 104.1, "gamma": 92.86}, "sites": [["N", "2i", 0.0128, 0.222, 0.1468], ["N", "2i", 0.1469, 0.4404, 0.3636], ["N", "2i", 0.1536, 0.6684, 0.4938], ["H", "2i", 0.0024, 0.6019, 0.1571], ["H", "2i", 0.0159, 0.7919, 0.3821], ["H", "2i", 0.0258, 0.6679, 0.9792], ["H", "2i", 0.15, 0.7472, 0.5719], ["H", "2i", 0.1834, 0.5291, 0.8367], ["H", "2i", 0.2066, 0.3817, 0.1225], ["H", "2i", 0.2241, 0.8656, 0.9929], ["H", "2i", 0.2674, 0.4764, 0.5419], ["H", "2i", 0.2592, 0.0786, 0.6385], ["H", "2i", 0.3753, 0.1381, 0.0474], ["H", "2i", 0.3692, 0.3884, 0.7137], ["H", "2i", 0.4048, 0.6841, 0.2661], ["H", "2i", 0.4574, 0.5392, 0.1513], ["H", "2i", 0.4806, 0.651, 0.0093], ["Mn", "2i", 0.1902, 0.2092, 0.2936], ["C", "2i", 0.0242, 0.501, 0.817], ["C", "2i", 0.0499, 0.3575, 0.1112], ["C", "2i", 0.0624, 0.5418, 0.3089], ["C", "2i", 0.0664, 0.6837, 0.3904], ["C", "2i", 0.1421, 0.8768, 0.912], ["C", "2i", 0.2001, 0.5215, 0.4747], ["C", "2i", 0.2063, 0.0063, 0.2283], ["C", "2i", 0.1844, 0.9796, 0.7583], ["C", "2i", 0.2198, 0.9982, 0.8766], ["C", "2i", 0.281, 0.0945, 0.7285], ["C", "2i", 0.3282, 0.1932, 0.4262], ["C", "2i", 0.3451, 0.1291, 0.9581], ["C", "2i", 0.4125, 0.2688, 0.2695], ["C", "2i", 0.3948, 0.229, 0.8105], ["C", "2i", 0.4271, 0.2457, 0.9265], ["C", "2i", 0.4806, 0.3555, 0.7752], ["O", "2i", 0.0676, 0.8593, 0.6787], ["O", "2i", 0.2122, 0.8735, 0.1877], ["O", "2i", 0.4197, 0.175, 0.5081], ["O", "2i", 0.4381, 0.6952, 0.7434]], "relaxed_in": "r²SCAN+rVV10", "starting_structure": "a measured one from the Crystallography Open Database"}, "ground_state": {"method": "r²SCAN+rVV10", "program": "dft", "energy_above_hull_meV_per_atom": 228, "magnetic_order": "none"}, "notes_on_the_results": {"notes": ["Every transition is moved up by 0.87 eV, which makes the least direct gap 3.39 eV, as in HSE06. That is also its band gap.", "The transition across r²SCAN+rVV10's least direct gap, at the zone-boundary point k = (0.5, 0, −0.5), is weak: its Kane energy 2|p|²/m is 0.09 eV, as a mean over polarisations. That is summed over the 2 transitions within about 0.03 eV of the lowest. The first transition at that point whose mean Kane energy is 1 eV or more lies 1.28 eV higher.", "Some polarisation reaches 1 per μm at 3.39 eV, and each has done so by 4.01 eV. But they don't all reach it at once until 4.24 eV.", "Up to 10 eV, the mean ε₂, smoothed by 0.1 eV, has 6 peaks, of which the lowest in energy and the most prominent are 0.67 at 3.6 eV, 2.7 at 4.3 eV, 3.6 at 4.8 eV and 3.8 at 6.0 eV.", "The remaining notes are on the crystal's structure and ground state.", "Its volume ends 6% smaller than in the measured structure from which it began. The calculation leaves out thermal and zero-point expansion."]}, "run_times": {"this_property": ["HSE06 single point with band energies (76 atoms, 12 k-points, bands at 5 k-points): 61 s on 32 vCPUs (Intel Xeon).", "r²SCAN+rVV10 single point with independent-particle optics (76 atoms, 30 k-points, 324 bands, k·p interpolation between the k-points): 40 s on 16 vCPUs (AMD EPYC).", "r²SCAN+rVV10 single point with independent-particle optics (76 atoms, 30 k-points, 1 k-point for the optics, 116 empty bands): 73 s on 16 vCPUs (Intel Xeon).", "Together these used 63 vCPU-minutes."]}}